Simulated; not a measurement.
{"formula": "Y2O3", "space_group": "Ia-3", "property": "relaxed structure and ground state", "method": {"name": "B3LYP", "program": "dft", "in_general": "The crystal is relaxed with density functional theory in a plane-wave PAW code, using B3LYP, a hybrid functional that was fitted to molecules, with a fifth of exact exchange, with spin. DFT starts from a learned potential's guess (PET-MAD or PET-OMat) where that lies near the starting structure, and from the starting structure too where the guess goes far. A few collinear magnetic orders are tried wherever a moment survives, and the relaxation keeps the starting symmetry unless such an order lowers it. All this is at 0 K, for perfectly ordered crystals, without zero-point energy, spin–orbit coupling, a Hubbard U or long-range dispersion forces. Here r²SCAN relaxes each crystal first and searches its magnetic orders. B3LYP then relaxes it again on a coarser k-mesh, and its energy is corrected to the usual mesh by the change that r²SCAN shows between the two. In HSE06, where we tested it, that leaves an error of about 2 meV per atom in an insulator, and up to 20 in a metal. Where both functionals give a crystal no moments and a gap of over 0.15 eV, and r²SCAN shows that the coarser mesh displaces its structure, that is corrected in the same way."}, "values": {"volume_Å3_per_atom": 15.21, "density_g_per_cm3": 4.93, "formation_energy_eV_per_atom": -3.95, "band_gap_eV": 5.99, "least_direct_gap_eV": 6.02, "magnetic_order": "none"}, "structure": {"cell": {"a": 10.676}, "sites": [["Y", "8a", 0, 0, 0], ["Y", "24d", 0.2823, 0, 0.25], ["O", "48e", 0.0983, 0.1407, 0.63]], "relaxed_in": "B3LYP", "starting_structure": "a measured one from the Crystallography Open Database", "before_relaxation": {"space_group": "Ia-3", "cell": {"a": 10.604}, "sites": [["Y", "8a", 0, 0, 0], ["Y", "24d", 0.2824, 0, 0.25], ["O", "48e", 0.0985, 0.1405, 0.6306]]}}, "measured": ["Measured at 295 K: a = 10.604 Å (Ferreira et al., Journal of Synchrotron Radiation, 2005; COD 1513300). The relaxed volume is 2.0% larger. In the measured cell, the relaxed fractional coordinates put every atom within 0.01 Å of its measured place."], "notes_on_the_results": {"notes": ["Relaxed Y₂O₃: space group Ia-3, 40 atoms in the primitive cell, 15.21 Å³ per atom, 4.93 g/cm³", "Neighbours: Y1 has 6 O at 2.30 Å [YO₆ octahedron, angles 80 to 100°]. Y2 has 6 O (2 at 2.26, 2 at 2.29 and 2 at 2.35 Å). O has 4 Y at 2.26 to 2.35 Å. The shortest Y–Y distance is 3.54 Å.", "Formation energy: −3.950 eV per atom, from hcp Y (space group P6_3/mmc, antiferromagnetic in the lowest state that our search found in B3LYP, unlike the real metal) and O₂ molecules.", "Magnetism: no moments.", "r²SCAN had relaxed the crystal to 14.93 Å³ per atom.", "Band gap (B3LYP): 5.99 eV, indirect, from a point near k = (0.53, 0, 0) to Γ. The least direct gap is 6.02 eV, at Γ. On this structure r²SCAN's gap is 4.59 eV, and its least direct gap is 4.62 eV. Here k is in the reciprocal axes of the conventional cell."]}, "run_times": {"this_calculation": ["The learned potential PET-MAD, first guess at the structure, which DFT may not use (40 atoms): 13 s on 4 vCPUs (AMD EPYC).", "r²SCAN single point, 3 runs (40 atoms): from 10 s (2×2×2 k-mesh) to 53 s (3×3×3 k-mesh, spin-polarised) on 4 vCPUs, summing to 78 s.", "r²SCAN single point (40 atoms, 4×4×4 k-mesh): 8 s on 16 vCPUs (AMD EPYC).", "r²SCAN relaxation (40 atoms, 3×3×3 k-mesh, 4 steps): 12 s on 16 vCPUs (AMD EPYC).", "B3LYP relaxation (40 atoms, 2×2×2 k-mesh, 5 steps): 3.7 min on 16 vCPUs (AMD EPYC).", "r²SCAN single point with band energies, 2 runs (40 atoms, 3×3×3 k-mesh): 12 s (bands at 26 k-points) and 12 s (bands at 12 k-points) on 16 vCPUs (AMD EPYC).", "B3LYP single point with band energies (40 atoms, 2×2×2 k-mesh, bands at 1 k-point): 73 s on 16 vCPUs (AMD EPYC).", "Together these used 97 vCPU-minutes."]}}